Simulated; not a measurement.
{"formula": "Bi2NiOsO8", "space_group": "P-1", "property": "orbital make-up of the electronic states", "method": {"name": "r²SCAN+U (U = 2.4 eV on Ni), with Löwdin's projections of the states", "program": "our DFT code", "known_error": "In our tests on eleven compounds of Cr to Ni, VASP's U, which acts on other orbitals than our DFT code's, gave the d states 1 to 9 points more of the valence edge, in one made the lowest empty state another band's, and moved the d states' centre up by up to 0.4 eV and the anion's p down by up to 0.6 in the five where those were compared, while another choice of orbitals often changes a share by 10 to 60% of itself."}, "notes": ["Our DFT code projects the states on free atoms' orbitals, made orthogonal by Löwdin's method, and our own script averages over energy, so counts and shares are approximate.", "A shell's centre is the mean energy of the middle 80% of its filled states, over all its element's atoms, and its marks are the means around their 10% and 90% points. Its count includes its share of the bonds, so a formally empty shell has one too.", "What a shell has below the lowest energy that is counted, as in the 2s bands of N, O and F, is left out, so its count can be short.", "Energies are from the Fermi level, and states are counted down to −12 eV, or −17 for Bi 6s. A shell may have gaps between its marks, so its centre is a mean and needn't be a level. Weight in a distant band can pull a mark far out, and the centre too.", "The U lowers the filled states of the shell that it acts on and raises the empty ones, so these figures depend on its size.", "Densities of states are of both spins, and are converged to about 5%, except beside narrow peaks and in dips. Those at the Fermi level are averaged over about 0.1 eV, so beside a steep edge they take in its tail.", "The rest of the states lies in shells that aren't named, such as most elements' outer s, or in no orbital, as between the atoms. Most metals' empty p shells aren't projected on, so their neighbours' counts and shares take in part of that weight.", "These states are calculated without spin–orbit coupling, which would split Bi 6p and Os 5d.", "The remaining notes are on the crystal's structure and ground state.", "r²SCAN+U can choose the wrong magnetic order, or give one to a crystal that really has none."], "caution": "The crystal's structure or ground state is in some doubt; see the notes after the results.", "structure": {"cell": {"a": 5.57, "b": 5.747, "c": 6.019, "alpha": 75.52, "beta": 77.08, "gamma": 68.38}, "sites": [["Bi", "2i", 0.4219, 0.3508, 0.2797], ["Ni", "1a", 0, 0, 0], ["Os", "1b", 0, 0, 0.5], ["O", "2i", 0.1743, 0.1148, 0.2183], ["O", "2i", 0.1978, 0.0859, 0.6603], ["O", "2i", 0.2554, 0.6752, 0.5132], ["O", "2i", 0.2767, 0.6782, 0.0185]], "relaxed_in": "r²SCAN+U (U = 2.4 eV on Ni)", "starting_structure": "a calculated one from the Alexandria database"}, "values": {"filled_shells": {"Bi 6s": {"electrons_per_atom": 1.7, "centre_eV": -8.56, "lower_mark_eV": -10.6, "upper_mark_eV": -1.5}, "Bi 6p": {"electrons_per_atom": 1.2, "centre_eV": -4.22, "lower_mark_eV": -6.9, "upper_mark_eV": -1.6}, "Ni 3d": {"electrons_per_atom": 8.1, "centre_eV": -3.26, "lower_mark_eV": -5.6, "upper_mark_eV": -1.3}, "Os 5d": {"electrons_per_atom": 4.8, "centre_eV": -6.14, "lower_mark_eV": -7.3, "upper_mark_eV": -2.2}, "O 2p": {"electrons_per_atom": 4.9, "centre_eV": -3.42, "lower_mark_eV": -6.8, "upper_mark_eV": -1.3}}, "states_at_the_fermi_level_per_eV_per_atom": 0.017, "mean_states_per_eV_per_atom_in_ranges_from_the_fermi_level": {"−1.5 to 0 eV": 0.41, "−0.3 to 0 eV": 0.068, "0 to 0.3 eV": 0.041, "0 to 1.5 eV": 0.33}, "shares_at_the_fermi_level_percent": {"O 2p": 56, "Os 5d": 19, "Bi 6s": 12, "Bi 6p": 8, "Ni 3d": 3, "the rest": 2}, "states_at_the_fermi_level_per_eV_per_atom_of_its_element": {"Bi 6s": 0.013, "Bi 6p": 0.008, "Ni 3d": 0.007, "Os 5d": 0.038, "O 2p": 0.014}}, "ground_state": {"method": "r²SCAN+U", "program": "our DFT code", "energy_above_hull_meV_per_atom": 55, "magnetic_order": "antiferromagnetic"}, "notes_on_the_results": {"notes": ["Within 1.5 eV of the Fermi level the density of states, per eV and atom and averaged over about 0.1 eV, is highest (1.09) at the lower end of that range. Within 1.5 eV of the Fermi level it is lowest (0.013) at +0.05 eV.", "The remaining notes are on the crystal's structure and ground state.", "The electrons with a U may settle in several states, and this is the lowest that a search found in this cell.", "The crystal comes out as a metal with its U, which suits insulators: a U favours moments, and an order of charges or orbitals that would open a gap can be missed."]}, "run_times": {"this_property": ["Our DFT code, r²SCAN+U single point with density of states (24 atoms, 210 k-points, 1,056-point k-mesh for the density of states, spin-polarised): 4.3 min on 16 vCPUs (Intel Xeon)."]}}